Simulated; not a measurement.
{"formula": "KGd(SeO4)2", "space_group": "P-3m1", "property": "refractive index and optical absorption", "method": {"name": "r²SCAN by independent particles, moved to HSE06's gap, without excitons, local fields, phonons or spin–orbit coupling", "program": "dft", "known_error": "We have no test on magnets, and in our tests on 54 other crystals with direct gaps over 1.2 eV, it missed the refractive index measured below the gap by 3% on average."}, "notes": ["In a magnet one shift for all transitions is crude, and those within an ion's own shell, which colour many such crystals, are missing. r²SCAN misplaces the f levels of Gd, so the transitions from or to them are unreliable.", "The remaining notes are on the crystal's structure and ground state.", "The gap in r²SCAN is typically 20 to 30% too narrow, by our tests.", "r²SCAN can choose the wrong magnetic order, or give one to a crystal that really has none."], "caution": "The crystal's structure or ground state is in some doubt; see the notes after the results.", "structure": {"cell": {"a": 5.682, "c": 7.596}, "sites": [["K", "1a", 0, 0, 0], ["Gd", "1b", 0, 0, 0.5], ["Se", "2d", "1/3", "2/3", 0.2304], ["O", "2d", "1/3", "2/3", 0.0185], ["O", "6i", 0.1771, 0.8229, 0.3093]], "relaxed_in": "r²SCAN", "starting_structure": "a calculated one, made by putting other elements into a structure from the Materials Project or the Crystallography Open Database and relaxing it with the learned potential PET-OMat"}, "values": {"refractive_index_at_long_wavelengths": 1.63, "electronic_permittivity": 2.65, "refractive_index_at_589_nm": 1.65, "refractive_index_at_589_nm_by_polarisation": {"across c": 1.63, "along c": 1.67}, "birefringence_at_long_wavelengths": 0.036, "birefringence_at_589_nm": 0.037, "abbe_number": 51, "onset_of_direct_absorption_at_1_per_μm_eV": 6.28, "onset_above_band_gap_eV": 0.38, "onset_of_direct_absorption_at_10_per_μm_eV": 6.89, "direct_absorption_at_589_nm_per_μm": 0, "efficiency_of_an_ideal_solar_cell_0.5_μm_thick_by_direct_absorption_percent": 0.0}, "ground_state": {"method": "r²SCAN", "program": "dft", "energy_above_hull_meV_per_atom": 0, "magnetic_order": "ferromagnetic", "kind_of_order_is_decided_in_this_method": false}, "notes_on_the_results": {"notes": ["Every transition is moved up by 1.30 eV, which makes the least direct gap 5.97 eV, as in HSE06. The band gap in HSE06 is 5.90 eV, and without phonons nothing is absorbed between the two.", "The transition across r²SCAN's least direct gap, at Γ, is weak: its Kane energy 2|p|²/m is 0.06 eV, as a mean over polarisations (0.09 across c and 0.00 along c). That is summed over the 2 transitions within about 0.03 eV of the lowest. The first transition at that point whose mean Kane energy is 1 eV or more lies 0.85 eV higher.", "Direct absorption that is under 1 per μm, but can still matter in a thick piece, begins at the least direct gap of 5.97 eV.", "The polarisations' onsets lie close together: their spread, from where one reaches 1 per μm to where all do, is 0.01 eV.", "Up to 13 eV, the mean ε₂, smoothed by 0.1 eV, has peaks of 3.1 at 8.3 eV, 3.2 at 10.8 eV and 2.9 at 11.9 eV.", "The onsets share the error of HSE06's gap. In our tests on crystals other than halides to which it gave 4 to 6 eV, HSE06 missed 14 measured band gaps by 0.4 eV on average, nearly always too narrow, and 28 edges of absorption by as much, either way.", "The remaining notes are on the crystal's structure and ground state.", "The crystal's relaxation began in space group P321 with 12 atoms in the primitive cell, and ended within 0.03 Å of the higher symmetry of space group P-3m1.", "The magnetic order is undecided, since the lowest states are too close to rank with confidence.", "The gap depends on the order: in r²SCAN and on the same k-points, another state, with opposed spins and no net moment, has a gap that is 0.11 eV wider."]}, "run_times": {"this_property": ["HSE06 single point with band energies (12 atoms, 36 k-points, bands at 3 k-points, spin-polarised): 47 s on 16 vCPUs (Intel Xeon).", "r²SCAN single point with independent-particle optics (12 atoms, 288 k-points, 112 bands, k·p interpolation between the k-points, spin-polarised): 45 s on 16 vCPUs (Intel Xeon).", "r²SCAN single point with independent-particle optics (12 atoms, 288 k-points, 1 k-point for the optics, 38 empty bands, spin-polarised): 42 s on 16 vCPUs (Intel Xeon).", "Together these used 36 vCPU-minutes."]}}